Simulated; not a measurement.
{"formula": "Ta0.75V2.25B2", "space_group": "P4/mbm", "property": "random alloy", "of": {"alloy": "(Ta1-xVx)3B2", "x": 0.75}, "method": {"name": "r²SCAN on a special quasirandom cell of 60 atoms, at 0 K and without the entropy of mixing", "program": "The DFT code, and icet 4.0 for the arrangement", "known_error": "We have no test on such alloys, and in our tests on eight alloys of two metals, the mixing energy missed the measured or fitted one by 17 meV per atom on average, and by 48 in Cu–Au."}, "notes": ["Neither end member was found to have moments, and the cell was calculated without spin.", "Ta is spread evenly over 2 kinds of site, though real atoms may prefer one.", "The formation energy is relative to bcc Ta, bcc V and α-rhombohedral B.", "Our list of phases has no other structure of this formula, so none was compared."], "structure": {"cell": {"a": 5.839, "c": 3.092}, "sites": [[{"Ta": 0.25, "V": 0.75}, "2a", 0, 0, 0], [{"Ta": 0.25, "V": 0.75}, "4h", 0.1781, 0.6781, 0.5], ["B", "4g", 0.3905, 0.8905, 0]], "relaxed_in": "r²SCAN", "starting_structure": "one between the relaxed Ta3B2 and V3B2, both begun in the structure of Ta3B2, which is a calculated one from the Materials Project"}, "values": {"mixing_energy_meV_per_atom": 50.1, "interaction_parameter_eV_per_shared_site": 0.445, "formation_energy_eV_per_atom": -0.732, "density_g_per_cm3": 8.57, "volume_Å3_per_atom": 10.54, "volume_above_vegards_law_percent": 1.1}, "ground_state": {"method": "r²SCAN", "program": "dft", "energy_above_hull_meV_per_atom": 73}, "notes_on_the_results": {"notes": ["Among measured and predicted phases the hull is of V3B2 (P4/mbm) and Ta2VB2 (P4/mbm), and lies 23 meV per atom below the end members in this structure, from which the mixing energy is taken.", "The mixing energy takes the end members on the cell's own k-points, and would be 49.9 meV per atom with them on their usual meshes. In our tests on small cells of metals, the k-points left errors of up to 4 meV per atom in the mixing energy.", "The structure is the supercell's average, in Ta3B2's symmetry, and the atoms lie up to 0.09 Å from its sites. A learned potential took the relaxation's first steps, and DFT finished it."]}, "run_times": {"this_property": ["r²SCAN single point, 15 runs: from 6 s (10 atoms, 72 k-points, spin-polarised) to 25 s (10 atoms, 288 k-points, spin-polarised, light settings) on 4 vCPUs (AMD EPYC), summing to 3.1 min.", "r²SCAN single point, 3 runs: from 18 s (10 atoms, 1,008 k-points) to 3.7 min (60 atoms, 168 k-points) on 16 vCPUs (AMD EPYC), summing to 4.4 min.", "r²SCAN relaxation, 2 runs (10 atoms): 9 s (300 k-points, 5 steps) and 13 s (400 k-points, 6 steps) on 4 vCPUs (AMD EPYC).", "r²SCAN relaxation, 2 runs: 8 s (10 atoms, 640 k-points, 6 steps) and 3.0 min (60 atoms, 80 k-points, 4 steps) on 16 vCPUs (AMD EPYC).", "r²SCAN single point with band energies, 2 runs (10 atoms): 6 s (350 k-points, bands at 183 k-points) and 7 s (448 k-points, bands at 213 k-points) on 16 vCPUs (AMD EPYC).", "r²SCAN single point with density of states (10 atoms, 225 k-points, 1,800-point k-mesh for the density of states): 8 s on 4 vCPUs (AMD EPYC).", "r²SCAN+SOC single point with density of states (10 atoms, 225 k-points, 1,800-point k-mesh for the density of states): 15 s on 16 vCPUs (AMD EPYC).", "The learned potential PET-OMat, first guess at the structure, which DFT may not use (10 atoms): 8 s on 4 vCPUs (Intel Xeon).", "The learned potential PET-MAD, relaxations of the shaken end members, with the choice of their supercell (60 atoms): 20 s on 4 vCPUs (Intel Xeon).", "icet and the learned potential PET-MAD, search for a special quasirandom structure, and its relaxation to start DFT from (60 atoms): 35 s on 4 vCPUs (Intel Xeon).", "Together these used 2.4 vCPU-hours.", "Of these, the runs added for a random alloy's supercell (methods run: r²SCAN, a learned potential) used 2.4 vCPU-hours.", "A calculation may also rest on runs that weren't added for it.", "Its runs, timed or not, include those on its pure end members."]}}